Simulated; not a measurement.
{"title": "The residual resistivity of Pd2Si (Fe2P type) with O between the sites, 5.8 for each 100 of all its sites", "composition, at.%": {"Si": 31.5, "Pd": 63.0, "O": 5.5}, "the perfect crystal": "Pd2Si (Fe2P type), P-62m (189)", "series": ["The residual resistivity of Pd2Si (Fe2P type) with O between the sites", "The residual resistivity of Pd2Si (Fe2P type) with defects, about 6 for each 100 of all the crystal's sites", "The residual resistivity of conductors with O between the sites, about 6 for each 100 of all the crystal's sites"], "method": "The Kubo–Greenwood formula, summed by our own script on the levels and velocities of plane-wave PAW DFT in VASP 6.6.1, in r²SCAN, PBEsol and LDA, all on structures that PBEsol relaxed at 520 eV on 2×2×2 k-points. Each method has one self-consistent run on each cell, on 8 other inequivalent k-points, at 400 eV, with a Gaussian smearing of 0.1 eV and the PBE PAW datasets O, Si and Pd. These cells have no spin, since PBEsol, begun with parallel moments, had kept none over 0.15 μB by the end of its relaxation, though its iterations can lose weak ones. A periodic cell conducts perfectly by itself, so each one's conductivity, as a mean over directions, was summed with an added scattering rate η of 0.1 to 0.5 eV (a Lorentzian's half width), and fitted to 1/(ρ + aη) + cη. The result is the cells' mean ρ, and the extrapolation is our own. The atoms are at rest, so it leaves out phonons, as well as grain boundaries, surfaces, spin–orbit coupling and localisation beyond the cell.", "structures found by": "Three supercells of different shapes each had 63 Si and 126 Pd sites. In each, 11 O atoms were put at random, but at least 2.45 Å apart, on images of one place. That place is the lowest that the learned potential PET-MAD found for a lone one, by relaxing it from 8 holes and points between neighbours. Each cell was shaken and relaxed on PET-MAD, and PBEsol then relaxed its atoms and its cell. The disorder is frozen in, and wasn't annealed. We didn't calculate whether the crystal would hold so much, or would hold it in this form, so a real film may instead have other defects, clusters or a second phase.", "our tests": "We compared about 680 of our results with about 3 defects for each 100 sites, in PBEsol, with the dilute limit by another method and program, which they needn't match exactly. In hosts with ample carriers, about 530 defects with no spin gave a median of 0.99 times that limit, with four fifths between 0.78 and 1.22 times, and all between 0.3 and 2.5. Another 70 weak scatterers, whose limit is under 5 µΩ·cm, gave 0.8 to 2.3 times, and 34 that were run with spin 0.2 to 1.9. In semimetals and other hosts with few carriers, 46 gave 0.1 to 3.3 times. That leaves out the cases that we call unresolved and ten whose guests lay in another place, and no larger amount was compared. The functionals share these errors, so their spread is no bound on them.", "lab check": "This method narrowly passed its lab check on crystals. r²SCAN (or PBEsol, for three with moments) was off by a factor of 1.32 on average, where our limit for passing is 1.35, against the measured residual resistivities of 21 crystals with 2 to 26% of vacancies or solutes. It gave 0.6 to 1.3 times the measured value, but 3.5 times for one nitride whose perfect crystal is unstable. It put in the right order all ten pairs that differ only in amount, and whose measured values differ by over 20%. None had interstitials or exchanged atoms, and none was of NiAl, TiN, Ru, Mo, Rh or Ir.", "doubts": ["Some of these results are doubtful; see the notes after them."], "results": {"r²SCAN": {"the residual resistivity, in µΩ·cm": 142, "the same from each cell alone, µΩ·cm": [123, 166, 137], "the same from η of 0.2 to 0.6 eV, µΩ·cm": 151, "the same for the perfect crystal, which should give zero, µΩ·cm": 3.5, "states at the Fermi level, per eV and atom": 0.26, "the perfect crystal's states there": 0.18}, "PBEsol": {"the residual resistivity, in µΩ·cm": 144, "the same from each cell alone, µΩ·cm": [126, 166, 141], "the same from η of 0.2 to 0.6 eV, µΩ·cm": 153, "the same for the perfect crystal, which should give zero, µΩ·cm": 4.0, "states at the Fermi level, per eV and atom": 0.27, "the perfect crystal's states there": 0.19}, "LDA": {"the residual resistivity, in µΩ·cm": 144, "the same from each cell alone, µΩ·cm": [125, 165, 140], "the same from η of 0.2 to 0.6 eV, µΩ·cm": 152, "the same for the perfect crystal, which should give zero, µΩ·cm": 4.0, "states at the Fermi level, per eV and atom": 0.27, "the perfect crystal's states there": 0.19}}, "the methods' range, as % of their mean": 1, "the resistivity over the number of defects for each 100 of all the sites, µΩ·cm": {"r²SCAN": 24, "PBEsol": 25, "LDA": 25}, "each element's rough share of the states at the Fermi level within the atoms' spheres, in r²SCAN, %": {"Si": 12, "Pd": 83, "O": 5}, "the relaxed cells, in PBEsol": {"density, g/cm³": 9.31, "the perfect crystal's density, g/cm³": 9.6, "swelling over the perfect crystal with as many sites, % by volume (unsure by 0.5 points or more)": 4.3, "a guest's mean number of host atoms within 1.25 times its distance from the second nearest": {"Si": 1.9, "Pd": 0.7}, "the largest principal strain of any cell against the perfect crystal, at equal volumes, % (unsure by up to 2 points)": 3.2, "rms move of the atoms from their sites, Å": 0.27, "shortest and typical distance from an atom of the first element to the nearest of the second, Å": {"O–O": [2.88, 4.25], "O–Si": [1.66, 1.72], "O–Pd": [2.15, 2.27], "Si–Si": [2.75, 3.33], "Si–Pd": [2.25, 2.4], "Pd–Pd": [2.61, 2.76]}}, "the first cell": {"vectors, Å": [[0.002, -11.439, 6.914], [-9.928, 5.728, 6.924], [-9.875, -5.697, -10.337]], "atoms, Å": [["O", -16.93, -9.61, 1.7], ["O", -13.05, -3.31, -5.03], ["O", -9.94, -2.38, -1.73], ["O", -6.24, -7.9, 5.74], ["O", -9.71, 1.75, 5.57], ["O", -9.5, -9.97, -5.4], ["O", -10.33, -13.15, -1.69], ["O", -6.54, -4.28, 2.27], ["O", -6.01, -4.27, -2.21], ["O", -13.07, -8.2, 9.17], ["O", -13.08, -7.45, 4.74], ["Si", -13.11, -7.56, 0.1], ["Si", -9.81, -9.52, 0.09], ["Si", -13.24, -11.44, 1.74], ["Si", -13.09, -7.5, 3.08], ["Si", -9.91, -9.47, 3.38], ["Si", -13.12, 0.1, -1.75], ["Si", -16.46, -1.89, -0.26], ["Si", -13.17, -3.76, 0.22], ["Si", -16.53, -5.52, 1.73], ["Si", -6.55, -7.61, -3.39], ["Si", -13.19, -3.81, 3.41], ["Si", -6.38, -11.5, -1.73], ["Si", -6.57, -7.69, -0.11], ["Si", -13.23, -3.75, 7.08], ["Si", -6.68, -11.37, 1.72], ["Si", -6.67, -7.6, 4.02], ["Si", -3.3, -9.45, 3.21], ["Si", -6.6, -11.37, 5.2], ["Si", -9.75, -13.28, -0.07], ["Si", -16.48, -9.59, 6.76], ["Si", -9.76, -5.65, -5.23], ["Si", -9.88, -1.82, -3.4], ["Si", -6.73, -3.69, -3.6], ["Si", -10.05, -5.75, -1.73], ["Si", -9.96, -1.75, -0.09], ["Si", -6.56, -3.8, 0.6], ["Si", -9.65, -5.7, 1.73], ["Si", -9.94, -1.88, 3.35], ["Si", -6.78, -3.69, 3.83], ["Si", -10.07, -5.69, 5.28], ["Si", -9.94, -1.92, 7.1], ["Si", -6.7, -3.81, 6.97], ["Si", -9.92, -5.73, 8.73], ["Si", -9.94, -1.87, 10.29], ["Si", -16.37, -9.45, 0.05], ["Si", -9.94, -5.7, 12.21], ["Si", -13.23, -7.66, 7.49], ["Si", -9.83, -9.52, 6.98], ["Si", -13.25, 0.0, 1.71], ["Si", -3.39, -12.99, 3.64], ["Si", -9.94, 1.94, 3.84], ["Si", -13.09, -0.17, 5.26], ["Si", -3.28, -1.81, 0.04], ["Si", -9.99, 1.95, 7.24], ["Si", -3.4, -5.62, 1.79], ["Si", -3.42, -1.96, 3.65], ["Si", -9.98, -9.41, -6.97], ["Si", -3.31, -5.93, 5.25], ["Si", -13.22, -7.63, -3.54], ["Si", -9.93, -9.43, -3.79], ["Si", -13.06, -11.16, -1.68], ["Si", -6.6, -7.51, 7.37], ["Si", -3.39, -9.55, 7.06], ["Si", -6.68, -0.07, 1.77], ["Si", -6.66, -7.54, 10.28], ["Si", -13.31, -3.85, -6.68], ["Si", -6.74, 0.05, 5.23], ["Si", -16.51, -1.94, -3.18], ["Si", -13.34, -3.96, -3.46], ["Si", -16.39, -5.86, -1.66], ["Si", -9.71, -13.37, -3.26], ["Si", -16.38, -9.49, 3.39], ["Si", -10.1, -5.66, -8.51], ["Pd", -8.26, -11.42, -0.13], ["Pd", -15.57, -7.17, 0.17], ["Pd", -12.2, -9.87, 0.13], ["Pd", -10.52, -11.55, 1.64], ["Pd", -14.25, -9.1, 1.72], ["Pd", -11.04, -7.93, 1.79], ["Pd", -8.38, -11.44, 3.45], ["Pd", -15.58, -7.16, 3.26], ["Pd", -12.26, -9.91, 3.37], ["Pd", -10.61, -11.08, 5.23], ["Pd", -14.6, -9.15, 5.26], ["Pd", -10.96, -8.1, 5.38], ["Pd", -11.58, -5.71, 0.17], ["Pd", -9.0, -7.19, -6.97], ["Pd", -15.54, -4.2, -0.13], ["Pd", -13.91, -5.57, 1.74], ["Pd", -17.33, -3.06, 1.68], ["Pd", -14.53, -2.24, 1.68], ["Pd", -11.57, -5.57, 3.28], ["Pd", -9.07, -7.24, -3.5], ["Pd", -15.59, -4.16, 3.52], ["Pd", -13.8, -5.33, 5.3], ["Pd", -7.82, -9.08, -1.78], ["Pd", -14.34, -2.3, 5.27], ["Pd", -11.7, -5.81, 7.13], ["Pd", -9.12, -7.26, -0.09], ["Pd", -5.78, -9.9, 0.01], ["Pd", -4.08, -11.19, 1.75], ["Pd", -8.02, -9.19, 1.74], ["Pd", -4.65, -7.96, 1.74], ["Pd", -11.69, -5.52, 10.44], ["Pd", -9.04, -7.11, 3.62], ["Pd", -5.85, -9.83, 3.44], ["Pd", -4.11, -11.28, 5.25], ["Pd", -8.24, -9.31, 5.1], ["Pd", -4.09, -8.37, 5.09], ["Pd", -14.92, -0.09, -0.14], ["Pd", -12.39, -12.8, -0.02], ["Pd", -8.92, -4.17, -7.02], ["Pd", -7.21, -5.74, -5.18], ["Pd", -10.72, -3.16, -5.24], ["Pd", -7.96, -13.65, 1.76], ["Pd", -14.83, -0.11, 3.51], ["Pd", -12.26, -1.4, -3.41], ["Pd", -9.0, -4.3, -3.39], ["Pd", -7.3, -6.05, -1.71], ["Pd", -11.81, -3.74, -1.72], ["Pd", -7.68, -2.2, -1.72], ["Pd", -5.03, -5.69, 0.0], ["Pd", -12.35, -1.46, -0.02], ["Pd", -8.82, -4.31, -0.05], ["Pd", -7.18, -6.44, 1.74], ["Pd", -10.94, -3.32, 1.52], ["Pd", -8.23, -2.1, 1.6], ["Pd", -5.03, -5.87, 3.65], ["Pd", -12.35, -1.6, 3.32], ["Pd", -9.19, -4.13, 3.57], ["Pd", -7.38, -5.44, 5.25], ["Pd", -11.43, -3.54, 5.32], ["Pd", -8.13, -2.12, 5.22], ["Pd", -5.08, -5.58, 7.12], ["Pd", -12.35, -1.48, 7.15], ["Pd", -9.12, -4.17, 6.95], ["Pd", -7.39, -5.53, 8.76], ["Pd", -11.17, -3.47, 8.66], ["Pd", -7.78, -2.41, 8.79], ["Pd", -14.91, -11.29, -0.08], ["Pd", -2.38, -7.19, 3.33], ["Pd", -9.16, -4.19, 10.46], ["Pd", -17.25, -11.87, 1.99], ["Pd", -1.23, -9.03, 5.41], ["Pd", -18.15, -7.68, 1.77], ["Pd", -8.33, 0.06, -0.02], ["Pd", -5.64, -12.92, 0.13], ["Pd", -12.42, -9.89, 6.96], ["Pd", -10.62, 0.05, 1.69], ["Pd", -14.99, 1.97, 1.65], ["Pd", -10.79, -8.29, 8.69], ["Pd", -8.43, 0.07, 3.45], ["Pd", -5.76, -12.84, 3.4], ["Pd", -12.27, 1.31, 3.62], ["Pd", -10.62, -0.57, 5.21], ["Pd", -4.22, -3.11, -1.68], ["Pd", -11.52, 3.68, 5.13], ["Pd", -8.35, -0.1, 7.13], ["Pd", -5.77, -1.54, 0.08], ["Pd", -2.4, -4.29, -0.01], ["Pd", -10.63, 0.14, 8.75], ["Pd", -4.28, -3.23, 1.7], ["Pd", -1.5, -2.18, 1.81], ["Pd", -18.15, -5.71, -0.1], ["Pd", -5.89, -1.53, 3.51], ["Pd", -2.49, -4.26, 3.61], ["Pd", -10.63, -11.94, -4.92], ["Pd", -4.76, -3.55, 5.17], ["Pd", -11.31, -7.85, -5.18], ["Pd", -8.2, -11.38, -3.3], ["Pd", -5.83, -1.61, 6.9], ["Pd", -12.38, -9.89, -3.64], ["Pd", -10.47, -10.69, -1.88], ["Pd", -14.25, -8.95, -1.62], ["Pd", -11.41, -7.84, -1.75], ["Pd", -1.8, 0.06, 0.01], ["Pd", -8.95, -7.11, 6.99], ["Pd", -5.77, -10.0, 7.12], ["Pd", -4.01, -0.2, 1.86], ["Pd", -7.93, -9.14, 8.72], ["Pd", -4.69, -7.98, 8.79], ["Pd", -11.7, -5.69, -6.67], ["Pd", -9.1, -7.18, 10.48], ["Pd", -5.74, 1.43, 3.43], ["Pd", -14.06, -5.92, -5.09], ["Pd", -7.57, 2.46, 5.15], ["Pd", -14.92, -1.97, -5.19], ["Pd", -11.6, -5.68, -3.61], ["Pd", -19.1, -1.47, -3.2], ["Pd", -15.68, -4.28, -3.32], ["Pd", -13.82, -5.93, -1.76], ["Pd", -17.86, -3.48, -1.66], ["Pd", -14.39, -2.27, -1.85], ["Pd", -14.89, -11.35, 3.54], ["Pd", -12.52, -12.89, -3.21], ["Pd", -18.99, -9.93, 3.67], ["Pd", -17.18, 0.06, -1.79], ["Pd", -11.68, -15.1, -1.48], ["Pd", -7.48, -13.8, -1.83]]}, "notes_on_the_results": {"doubts": ["In our other runs, in r²SCAN, this crystal distorted easily beside a defect, so part of the value may come from the host's own distortion.", "In the relaxation up to 9 of a cell's atoms on sites moved by over 0.6 Å, so many of its defects may have changed their form, and the name says only how they began.", "A cell changed its shape by 3%, which a film's surroundings might not allow."]}, "run_times": ["relaxations with the learned potential PET-MAD, and not DFT, 5 runs (55 to 200 atoms): 47 to 933 s each on 4 vCPUs (AMD EPYC, Intel Xeon).", "PBEsol test for moments, in VASP, 4 runs (189 to 200 atoms): 1,074 to 1,779 s each on 32 vCPUs (AMD EPYC, Intel Xeon).", "PBEsol relaxation, in VASP, 12 runs (189 to 200 atoms): 726 to 10,160 s each on 32 vCPUs (AMD EPYC, Intel Xeon).", "r²SCAN single point with optical matrix elements, in VASP, 6 runs (189 to 200 atoms): 1,307 to 3,410 s each on 32 vCPUs (AMD EPYC, Intel Xeon).", "PBEsol single point with optical matrix elements, in VASP, 6 runs (189 to 200 atoms): 733 to 2,263 s each on 32 vCPUs (AMD EPYC, Intel Xeon).", "LDA single point with optical matrix elements, in VASP, 6 runs (189 to 200 atoms): 837 to 2,622 s each on 32 vCPUs (AMD EPYC, Intel Xeon)."]}